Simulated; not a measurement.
{"formula": "SrBiTaO6", "space_group": "P-31c", "property": "elastic stiffness", "method": {"name": "r²SCAN, from the stresses under strains of about 1% with the atoms relaxed, at 0 K", "program": "dft", "known_error": "In our tests of r²SCAN on semiconductors and insulators without moments, the bulk modulus was typically 6% from the measured one (167 crystals), and the shear modulus 4%, mostly too high (57)."}, "notes": ["The constants are the independent ones, in Voigt's notation, with x along a and y in the plane of a and b.", "The first three moduli are a polycrystal's, as Hill's means of Reuss's and Voigt's bounds, and they give the sound speeds and the Debye temperature. The hydrostatic bulk modulus is a single crystal's, in the limit of zero pressure. The minimum conductivity is Cahill's estimate of what vibrations alone would carry in the same solid fully disordered, at high temperature, and isn't the crystal's.", "An elastically stable crystal can still have unstable vibrations.", "The values leave out spin–orbit coupling.", "The remaining notes are on the crystal's structure and ground state.", "The gap in r²SCAN is typically 20 to 30% too narrow, by our tests."], "structure": {"cell": {"a": 5.475, "c": 10.594}, "sites": [["Sr", "2b", 0, 0, 0], ["Bi", "2c", "1/3", "2/3", 0.25], ["Ta", "2d", "2/3", "1/3", 0.25], ["O", "12i", 0.0145, 0.386, 0.6438]], "relaxed_in": "r²SCAN", "starting_structure": "a calculated one from the Alexandria database"}, "values": {"bulk_modulus_GPa": 89.6, "shear_modulus_GPa": 39.2, "young_modulus_GPa": 103, "poisson_ratio": 0.31, "elastically_stable": true, "elastic_constants_GPa": {"C11": 202, "C12": 110, "C13": 50.5, "C33": 86.9, "C44": 36.1, "C15": 13.8}, "density_g_per_cm3": 6.92, "hydrostatic_bulk_modulus_GPa": 77.6, "bulk_modulus_bounds_GPa": [77.6, 102], "shear_modulus_bounds_GPa": [36.0, 42.4], "universal_anisotropy_index": 1.2, "bulk_over_shear_modulus": 2.29, "young_moduli_along_x_y_z_GPa": [124, 124, 70.6], "linear_compressibilities_along_x_y_z_per_TPa": [1.65, 1.65, 9.59], "longitudinal_sound_speed_km_per_s": 4.53, "transverse_sound_speed_km_per_s": 2.38, "mean_sound_speed_km_per_s": 2.66, "debye_temperature_K": 319, "minimum_lattice_thermal_conductivity_W_per_m_K": 0.84}, "ground_state": {"method": "r²SCAN", "program": "dft", "energy_above_hull_meV_per_atom": 80, "magnetic_order": "none"}, "run_times": {"this_property": ["r²SCAN relaxation in a fixed cell for the elastic constants, 5 runs (18 atoms, 75 k-points): from 7 s (1 step) to 24 s (6 steps) on 16 vCPUs (AMD EPYC), summing to 85 s."]}}